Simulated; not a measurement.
{"formula": "Er2Ge2O7", "space_group": "P4_12_12", "property": "point defect", "of": {"defect": "interstitial O"}, "method": {"name": "HSE06 supercell at one k-point, with the atoms held where r²SCAN left them after a search in PBEsol, and corrected for its size", "program": "VASP 6.6.1, with our DFT code for the band gap and the permittivities, and pydefect 0.10.1 for the correction"}, "notes": ["Charges from +2 to −2 were calculated, in a supercell of 88 atoms whose images lie 9.6 Å apart. There, at one mean-value k-point, away from Γ, VASP relaxed 16 defect structures with PBEsol, and then, with r²SCAN, the best at each charge that the defect held. A relaxation stops, often at its first step in the second functional, once it is predicted to gain under 4 meV more in the first or 8 meV in the second, and that gain is counted. One that runs out of steps may have up to 50 meV left. The size correction (after Kumagai and Oba) uses a static permittivity of 10.1 to 11.7 by axis.", "Each charge's spin was chosen at a k-point that splits degenerate levels, and in PBEsol unless another came close there, so a higher one may be the true one. Only its likeliest places were calculated, so a lower one may have been missed. Only the nearest neighbours are listed, so longer bonds may be left out.", "The remaining notes are on the crystal's structure and ground state.", "A real form can lie above another if it is made at high pressure or temperature. DFT can also misrank two forms, as r²SCAN puts rutile above anatase, and hcp Co above bcc.", "Er is calculated as trivalent, with its 4f electrons held in the core, so their moment and levels are left out. Its PAW file is pslibrary's, regenerated with an added f projector that was set by agreement with VASP.", "The gap in r²SCAN is usually too narrow, but the 4f levels that are left out, above all Pr's and Tb's, can really lie inside a wide gap, and make the real one narrower still."], "caution": "Some of these results are doubtful; see the notes after them.", "values": {"host_band_gap_eV": 5.77, "stable_charges": [2, 1, 0, -2], "further_charges_may_be_stable": true, "transition_levels": [{"charges": "+2/+1", "above_valence_band_eV": 0.38, "below_conduction_band_eV": 5.4}, {"charges": "+1/0", "above_valence_band_eV": 0.89, "below_conduction_band_eV": 4.88}, {"charges": "0/-2", "above_valence_band_eV": 2.76, "below_conduction_band_eV": 3.01}]}, "structure": {"cell": {"a": 6.754, "c": 12.304}, "sites": [["Er", "8b", 0.1265, 0.3546, 0.1145], ["Ge", "8b", 0.1005, 0.151, 0.6315], ["O", "4a", 0.8041, 0.8041, 0], ["O", "8b", 0.0342, 0.0778, 0.872], ["O", "8b", 0.0645, 0.6623, 0.179], ["O", "8b", 0.1432, 0.3192, 0.2942]], "relaxed_in": "r²SCAN", "starting_structure": "a measured one from the Crystallography Open Database"}, "ground_state": {"method": "r²SCAN", "program": "our DFT code", "energy_above_hull_meV_per_atom": 16, "magnetic_order_without_4f_moments": "none"}, "notes_on_the_results": {"notes": ["VASP then ran HSE06 on five of the defect's structures and on the perfect cell, with the atoms held. Those are the states that were stable in r²SCAN or might become so, and the hybrid hasn't tested any other charge. The valence-band top is the perfect cell's highest level, moved by r²SCAN's step from its k-point to the true top, and the gap of 5.8 eV is HSE06's by our DFT code. The 4f electrons of Er are held in the core, so any band edge, level or trapping that they would bring is left out.", "As the Fermi level rises through the gap, the defect's charge goes from +2 to +1, then 0, then −2. (+2/+1) lies 0.38 eV above the valence-band top and 5.40 eV below the conduction-band bottom. (+1/0) lies 0.89 eV above the valence-band top and 4.88 eV below the conduction-band bottom. (0/−2) lies 2.76 eV above the valence-band top and 3.01 eV below the conduction-band bottom. It takes more than one electron at once, but there the charge −1 lies 0.08 eV higher, so near that a negative U isn't shown.", "Counting from the valence-band top, the study from r²SCAN's energies, in the same gap, has (+2/+1) at 0.55 eV; (+1/0) at 1.04 eV; (0/−1) at 2.63 eV; (−1/−2) at 2.69 eV.", "At a charge of −2, it has 2 Ge at 1.86 to 1.92 Å and 1 Er at 2.51 Å, and one O atom has moved 1.2 Å away from it. At a charge of 0, it has 1 O at 1.57 Å and 1 Ge at 1.91 Å, and one O atom has moved 0.7 Å away from it. At a charge of +1, with one unpaired electron and 70% of the atoms' spin on two O, it has 1 O at 1.46 Å. At a charge of +2, it has 1 O at 1.41 Å.", "At a charge of +1, HSE06 leaves a force of 2.0 eV/Å, net of any in the perfect cell, on an atom, so that state might gain up to some tenths of an eV by relaxing.", "In the study in r²SCAN, the last hole at a charge of +2 and +1 is bound hardly more deeply, if at all, than one that traps itself in the perfect crystal, which gains 0.91 eV with its self-interaction avoided. So it may belong or pass to the host, and those charges may not be stable. HSE06 often makes so wide a gap too narrow, by a few tenths of an eV or, in the widest, by over 2 eV, so levels may lie further from one edge or both than is given, and one just inside the true gap may be missed.", "The remaining notes are on the crystal's structure and ground state.", "The crystal lies 16 meV per atom above another structure of this formula, one built by analogy with a form of Ho₂Ge₂O₇, in space group Fd-3m."], "on_the_method": {"known_error": "This sort of defect wasn't checked systematically, but donors' levels deeper than 0.1 eV were 0.3 eV from measured ones on average, and anion vacancies' 0.5 eV."}}, "run_times": {"this_property": ["Our DFT code, r²SCAN single point (44 atoms, 16 k-points): 27 s on 4 vCPUs (Intel Xeon).", "Our DFT code, HSE06 single point (44 atoms, 8 k-points): 1.7 min on 16 vCPUs (Intel Xeon).", "Our DFT code, r²SCAN single point with band energies (44 atoms, 75 k-points, bands at 4 k-points): 20 s on 16 vCPUs (Intel Xeon).", "Our DFT code, r²SCAN DFPT Γ-point phonons, permittivity and Born charges with their ground state (44 atoms, 16 k-points, 72-point k-mesh for the field's response in a reduced basis): 38 min on 16 vCPUs (Intel Xeon).", "pydefect, finite-size charge corrections, 19 runs: 2 to 3 s each on 4 vCPUs (AMD EPYC), summing to 46 s.", "Its runs, timed or not, include those on the perfect crystal, and the semilocal search for the defect's structures."]}}